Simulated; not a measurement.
{"formula": "Cu2ZnSiS4", "space_group": "Pc", "property": "infrared spectrum", "method": {"name": "r²SCAN, from the harmonic vibrations at Γ and the Born charges", "program": "dft", "known_error": "In our tests of r²SCAN on 200 measured infrared and Raman lines of 41 crystals, half of the frequencies were within 1.6% and nine in ten within 7%, soft ones worst, but no intensity was compared with a measurement."}, "notes": ["By symmetry, the optical modes are 22A′ + 23A″, seen in both Raman and infrared spectra.", "The lines are at their harmonic, transverse frequencies. Stability away from Γ wasn't calculated. Only some are described one by one, mostly the strongest. Intensities are areas, averaged over directions and for a mole of the formula as it's written. A relative one has the largest as 100. Brackets give the direction of the field that is absorbed. Only the main shares of the kinetic energy are given. A line with no motion named may still stretch bonds.", "The remaining notes are on the crystal's structure and ground state.", "r²SCAN puts Cu's and Ag's filled d levels too high, so such a compound's gap is typically 0.6 to 1.1 eV too narrow, and can close."], "caution": "Some of these results are doubtful; see the notes after them.", "values": {"infrared_active_lines": 45, "strongest_line_cm-1": 495, "its_intensity_km_per_mol": 395, "total_intensity_km_per_mol": 2181, "highest_polar_longitudinal_frequency_cm-1": 530, "lines": [{"frequency_cm-1": 70, "symmetry": "A″ (∥ b)", "relative_intensity": 0, "raman_active": true, "kinetic_energy": "Cu 53%, Zn 25%, S 21%"}, {"frequency_cm-1": 196, "symmetry": "A″ (∥ b)", "relative_intensity": 20, "raman_active": true, "kinetic_energy": "S 42%, Zn 24%, Cu 17%"}, {"frequency_cm-1": 318, "symmetry": "A′ (⊥ b)", "relative_intensity": 30, "raman_active": true, "kinetic_energy": "S 80%"}, {"frequency_cm-1": 336, "symmetry": "A′ (⊥ b)", "relative_intensity": 16, "raman_active": true, "kinetic_energy": "S 86%"}, {"frequency_cm-1": 486, "symmetry": "A′ (⊥ b)", "relative_intensity": 93, "raman_active": true, "kinetic_energy": "Si 60%, S 40%", "motion": "stretches Si–S"}, {"frequency_cm-1": 491, "symmetry": "A′ (⊥ b)", "relative_intensity": 77, "raman_active": true, "kinetic_energy": "Si 61%, S 39%", "motion": "stretches Si–S"}, {"frequency_cm-1": 495, "symmetry": "A′ (⊥ b)", "relative_intensity": 100, "raman_active": true, "kinetic_energy": "Si 59%, S 41%", "motion": "stretches Si–S"}, {"frequency_cm-1": 499, "symmetry": "A″ (∥ b)", "relative_intensity": 40, "raman_active": true, "kinetic_energy": "Si 61%, S 39%", "motion": "stretches Si–S"}, {"frequency_cm-1": 504, "symmetry": "A″ (∥ b)", "relative_intensity": 50, "raman_active": true, "kinetic_energy": "Si 61%, S 38%", "motion": "stretches Si–S"}, {"frequency_cm-1": 511, "symmetry": "A″ (∥ b)", "relative_intensity": 27, "raman_active": true, "kinetic_energy": "Si 63%, S 37%", "motion": "stretches Si–S"}], "all_absorbing_lines_cm-1": [70, 73, 74, 80, 89, 91, 94, 99, 109, 114, 116, 119, 127, 128, 143, 176, 176, 196, 201, 212, 222, 251, 256, 261, 269, 283, 285, 288, 290, 291, 295, 314, 318, 323, 327, 336, 342, 385, 385, 486, 491, 495, 499, 504, 511], "their_relative_intensities": [0, 0, 0, 0, 0, 0, 0, 0, 0, 1, 0, 0, 1, 1, 0, 0, 11, 20, 8, 7, 0, 0, 0, 0, 4, 7, 3, 8, 2, 7, 6, 3, 30, 14, 3, 16, 10, 1, 0, 93, 77, 100, 40, 50, 27]}, "structure": {"cell": {"a": 6.111, "b": 6.368, "c": 9.575, "beta": 129.64}, "sites": [["Cu", "2a", 0, 0.154, 0], ["Cu", "2a", 0.2452, 0.3287, 0.7503], ["Zn", "2a", 0.7465, 0.3254, 0.2463], ["Si", "2a", 0.5031, 0.1733, 0.4987], ["S", "2a", 0.1562, 0.1751, 0.503], ["S", "2a", 0.376, 0.3298, 0.2584], ["S", "2a", 0.6206, 0.1424, 0.9944], ["S", "2a", 0.8623, 0.3262, 0.7395]], "relaxed_in": "r²SCAN", "starting_structure": "a calculated one from the Materials Project"}, "ground_state": {"method": "r²SCAN", "program": "dft", "energy_above_hull_meV_per_atom": 0, "magnetic_order": "none"}, "notes_on_the_results": {"notes": ["The second strongest line, at 486 cm⁻¹, is 93% as strong as the strongest, so a small error could make them change places.", "The Born charges, as means over directions and each element's atoms, are 0.62 for Cu, 2.08 for Zn, 2.93 for Si and −1.56 for S."]}, "run_times": {"this_property": ["r²SCAN DFPT Γ-point phonons, permittivity and Born charges with their ground state (16 atoms, 54 k-points, 360-point k-mesh for the field's response in a reduced basis): 14 min on 16 vCPUs (AMD EPYC)."]}}